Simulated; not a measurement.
{"formula": "Zn3BeSe4", "space_group": "I-42m", "property": "surface energy and band edges", "of": {"face": "(1 0 2)", "termination": "Se, with Zn3BeSe2 at 0.11 Å beneath it as cut"}, "method": {"name": "r²SCAN on a slab, with HSE06 for the band edges that are marked so", "program": "dft", "known_error": "In our tests on ten faces, ionisation energies were on average 0.4 eV off in HSE06 and 0.8 in r²SCAN, and up to 1.1 and 1.7 too low (MgO), and seven faces' affinities 0.3 and 0.4 eV off on average, and up to 0.9 and 1.2; the surface energy is untested."}, "notes": ["The cut breaks 6.9 Zn–Se (2.44 to 2.46 Å) and 2.3 Be–Se (2.25 Å) bonds per nm², for the two new faces together.", "The slab is bare and stoichiometric. A learned potential (PET-OMat) chose its cut and starting positions, from which r²SCAN relaxed it, with its middle held. A reconstruction may have been missed.", "The remaining notes are on the crystal's structure and ground state.", "The gap in r²SCAN is typically 20 to 30% too narrow, by our tests."], "structure": {"cell": {"a": 5.542, "c": 11.049}, "sites": [["Zn", "2a", 0, 0, 0], ["Zn", "4d", 0, 0.5, 0.25], ["Be", "2b", 0, 0, 0.5], ["Se", "8i", 0.2342, 0.2342, 0.3815]], "relaxed_in": "r²SCAN", "starting_structure": "a calculated one from the Alexandria database", "slab": {"atoms": 72, "thickness_A": 17.6, "surface_cell": {"a": 5.54, "b": 15.65, "gamma": 90.0}}}, "values": {"surface_energy_J_per_m2": 0.44, "ionisation_energy_eV": 6.01, "electron_affinity_eV": 3.54, "ionisation_energy_hse06_eV": 6.34, "electron_affinity_hse06_eV": 3.35, "gap_at_face_eV": 2.47, "tensile_surface_stress_averaged_over_directions_N_per_m": 0.4, "outer_atoms_move_out_from_slab_middle_A": {"Se": 0.14}}, "ground_state": {"method": "r²SCAN", "program": "dft", "energy_above_hull_meV_per_atom": 10, "magnetic_order": "none"}, "run_times": {"this_property": ["The learned potential PET-OMat, first guess at the structure, which DFT may not use (8 atoms): 11 s on 4 vCPUs (AMD EPYC).", "The learned potential PET-OMat, screening and relaxations of candidate slabs, 3 runs (at most 128 atoms): from 28 s (1 face) to 4.4 min (13 faces) on 16 vCPUs, summing to 5.3 min.", "r²SCAN relaxation in a fixed cell, 6 runs (cell with vacuum): from 13 s (24 atoms, 9 k-points, 4 steps) to 59 s (72 atoms, 6 k-points, 5 steps) on 16 vCPUs (AMD EPYC), summing to 2.7 min.", "r²SCAN single point, 4 runs (cell with vacuum): from 16 s (40 atoms, 9 k-points) to 53 s (72 atoms, 8 k-points) on 16 vCPUs (AMD EPYC), summing to 1.9 min.", "r²SCAN single point, 9 runs: from 10 s (8 atoms, 63 k-points) to 55 s (32 atoms, 16 k-points, cell with vacuum) on 4 vCPUs (AMD EPYC), summing to 4.1 min.", "r²SCAN single point with band energies, 3 runs (cell with vacuum): from 38 s (40 atoms, 9 k-points, bands at 13 k-points) to 2.3 min (72 atoms, 8 k-points, bands at 18 k-points) on 16 vCPUs (AMD EPYC), summing to 3.6 min.", "r²SCAN single point with band energies (8 atoms, 75 k-points, bands at 1 k-point): 7 s on 4 vCPUs (AMD EPYC).", "HSE06 single point, 4 runs: from 12 s (8 atoms, 75 k-points) to 98 s (48 atoms, 3 k-points, cell with vacuum) on 16 vCPUs (AMD EPYC), summing to 2.9 min.", "Together these used 4.7 vCPU-hours.", "These runs were for 3 cuts of its faces together."]}}